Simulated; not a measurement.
{"formula": "KNp3O9", "space_group": "P1", "property": "electric field gradients and quadrupole couplings", "method": {"name": "r²SCAN+U (U = 1 eV on Np)", "program": "dft", "known_error": "In our tests on 74 crystals, none a known magnet or with a U, 83 quadrupole couplings lay typically 10% from the measured ones, but small ones can be far off, and in four salts with nearly degenerate d orbitals Fe's Mössbauer splittings were mostly 1.6 to 3 times too large."}, "notes": ["The gradients are for atoms at rest. Vzz is the tensor's principal value of largest size. A coupling is the size of eQVzz/h, for the isotope's tabulated quadrupole moment Q (Stone, IAEA, INDC(NDS)-0833, 2021). A site's number counts its element's sites in the structure's order.", "Spin–orbit coupling is left out, which can move the gradients at and beside Np. In our tests it moved some heavy elements' by next to nothing, and Bi's in Bi₂Se₃ by over half.", "The gradients are those of the magnetic state, whose order, uneven filling of the orbitals or slight distortion can give a site a gradient or an asymmetry that the structure's symmetry forbids. Where it makes a site's atoms differ, the largest is given. An NQR line leaves out the hyperfine field of that order, which would split it.", "The remaining notes are on the crystal's structure and ground state.", "The ground state's moments on neptunium are the spins alone, without the orbital moments that spin–orbit coupling brings. The real moments on neptunium, and their order, may be quite different, or they may vanish.", "With spin–orbit coupling a gap in r²SCAN+U is usually too narrow, so it needn't be nearer the real one than the gap without.", "r²SCAN+U can choose the wrong magnetic order, or give one to a crystal that really has none.", "With a U, an order of the f orbitals can distort a crystal far more than it really does."], "caution": "Some of these results are doubtful; see the notes after them.", "values": {"sites": {"K": {"Vzz_1e21_V_per_m2": 0.28, "asymmetry": 0.41, "Vzz_axis": "along b", "isotope": "39K", "quadrupole_coupling_size_MHz": 0.409, "highest_NQR_line_MHz": 0.21}, "Np1": {"Vzz_1e21_V_per_m2": null}, "Np2": {"Vzz_1e21_V_per_m2": null}, "Np3": {"Vzz_1e21_V_per_m2": null}, "O1": {"Vzz_1e21_V_per_m2": 3.91, "asymmetry": 0.46, "isotope": "17O", "quadrupole_coupling_size_MHz": 2.42, "highest_NQR_line_MHz": 0.699}, "O2": {"Vzz_1e21_V_per_m2": 4.43, "asymmetry": 0.51, "isotope": "17O", "quadrupole_coupling_size_MHz": 2.74, "highest_NQR_line_MHz": 0.786}, "O3": {"Vzz_1e21_V_per_m2": 4.32, "asymmetry": 0.27, "isotope": "17O", "quadrupole_coupling_size_MHz": 2.67, "highest_NQR_line_MHz": 0.791}, "O4": {"Vzz_1e21_V_per_m2": 4.75, "asymmetry": 0.14, "isotope": "17O", "quadrupole_coupling_size_MHz": 2.94, "highest_NQR_line_MHz": 0.879}, "O5": {"Vzz_1e21_V_per_m2": 4.33, "asymmetry": 0.52, "isotope": "17O", "quadrupole_coupling_size_MHz": 2.68, "highest_NQR_line_MHz": 0.767}, "O6": {"Vzz_1e21_V_per_m2": 3.6, "asymmetry": 0.63, "isotope": "17O", "quadrupole_coupling_size_MHz": 2.23, "highest_NQR_line_MHz": 0.626}, "O7": {"Vzz_1e21_V_per_m2": 5.07, "asymmetry": 0.49, "isotope": "17O", "quadrupole_coupling_size_MHz": 3.14, "highest_NQR_line_MHz": 0.902}, "O8": {"Vzz_1e21_V_per_m2": 5.34, "asymmetry": 0.86, "isotope": "17O", "quadrupole_coupling_size_MHz": 3.3, "highest_NQR_line_MHz": 0.894}, "O9": {"Vzz_1e21_V_per_m2": 4.05, "asymmetry": 0.84, "isotope": "17O", "quadrupole_coupling_size_MHz": 2.5, "highest_NQR_line_MHz": 0.68}}}, "structure": {"cell": {"a": 4.153, "b": 7.985, "c": 8.058, "alpha": 60.64, "beta": 89.76, "gamma": 89.62}, "sites": [["K", "1a", 0, 0, 0], ["Np", "1a", 0.4967, 0.0286, 0.371], ["Np", "1a", 0.4971, 0.529, 0.8713], ["Np", "1a", 0.4976, 0.5283, 0.3714], ["O", "1a", 0.4909, 0.2454, 0.4511], ["O", "1a", 0.4953, 0.6214, 0.0486], ["O", "1a", 0.4968, 0.218, 0.0972], ["O", "1a", 0.4969, 0.8327, 0.6377], ["O", "1a", 0.4992, 0.4384, 0.6933], ["O", "1a", 0.5017, 0.82, 0.2737], ["O", "1a", 0.9969, 0.0261, 0.3607], ["O", "1a", 0.9971, 0.525, 0.8733], ["O", "1a", 0.9972, 0.537, 0.3619]], "relaxed_in": "r²SCAN+U (U = 1 eV on Np)", "starting_structure": "a calculated one from the Alexandria database"}, "ground_state": {"method": "r²SCAN+U", "program": "dft", "energy_above_hull_meV_per_atom": 55, "magnetic_order": "antiferromagnetic"}, "notes_on_the_results": {"notes": ["In 10²¹ V/m², Vzz comes out as +22.2 (asymmetry 0.15) at Np1, +35.7 (asymmetry 0.62) at Np2 and +30.8 (asymmetry 0.33) at Np3. That isn't given as a value, since the f shell may be partly filled, and this calculation can't be relied on for which of its orbitals are filled.", "Where the asymmetry is near 1, Vzz's sign and axis say little.", "The remaining notes are on the crystal's structure and ground state.", "The crystal's structure is within 0.1 Å of space group Pm.", "The crystal's relaxation began in space group P6/mmm with 13 atoms in the primitive cell, and didn't keep that symmetry.", "The electrons with a U may settle in several states, and this is the lowest that a search found in this cell."]}, "run_times": {"this_property": ["r²SCAN+U single point with electric field gradients (26 atoms, 100 k-points, spin-polarised): 86 s on 16 vCPUs (AMD EPYC)."]}}